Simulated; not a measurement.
{"formula": "C22H30MnN12O8", "space_group": "P-1", "property": "relaxed structure and formation energy", "method": {"name": "r²SCAN+rVV10", "program": "dft", "known_error": "On molecular and organic crystals with hydrogen in our tests, none with a Hubbard U, it put 14 formation energies 0.1 eV per atom below their measured enthalpies, and made volumes 5% too small, on average. Its competing phases and elements may have used any of our builds. Put on one zero, their energies agreed within 0.13 meV per atom in nine of ten, but about one magnetic run in fifty ended in another state."}, "notes": ["The hull is built from a list of measured and predicted phases of these elements, in the same method. Most of those were relaxed by a learned potential and then loosely by DFT, which in a few left the potential's cell as it was.", "In our tests the cohesive energies of 22 transition metals missed by 0.4 eV per atom on average, and a compound carries its elements' errors in proportion.", "The formation energy leaves out zero-point energy, which matters with so much hydrogen.", "The cohesive energy is relative to free atoms, and not to free molecules.", "An organic compound can lie far above the hull and still keep, since its bonds change only over high barriers.", "The groups are judged by their atoms' distances, and leave out bonds to metals.", "A label such as C1 counts that element's sites, in the structure's order.", "The formation energy is relative to antiferromagnetic δ-Mn (lower in r²SCAN+rVV10 than its usual form), graphite, O₂ molecules, N₂ molecules and H₂ molecules.", "Our list of phases has no other structure of this formula, so none was compared.", "Without a U, the gap in r²SCAN+rVV10 of a compound with moments on an open d shell can be several times too narrow.", "r²SCAN+rVV10 can choose the wrong magnetic order, or give one to a crystal that really has none."], "caution": "Some of these results are doubtful; see the notes after them.", "values": {"formation_energy_eV_per_atom": -0.316, "energy_above_hull_meV_per_atom": 190, "cohesive_energy_eV_per_atom": 4.75, "band_gap_eV": 1.84, "gap_is_direct": false, "least_direct_gap_eV": 1.86, "density_g_per_cm3": 1.63, "volume_Å3_per_atom": 9.0, "magnetic_order": "ferromagnetic", "kind_of_order_is_decided_in_this_method": false, "net_moment_μB_per_formula_unit": 5.0, "covalent_groups_of_non_metals_per_formula_unit": {"C6H6N5O2": 2, "C5H5N": 2, "H2O": 4}, "dimensions_of_bonding": 0, "is_polar": false, "nearest_neighbours_Å": {"O–H": 0.98, "C–H": 1.08, "C–O": 1.22, "N–N": 1.31, "C–N": 1.33, "Mn–O": 2.16}, "neighbours": {"Mn": "4 O (2 at 2.16 and 2 at 2.21 Å) and 2 N at 2.25 Å [MnO₄N₂ octahedron]", "C1 and C6": "3 H at 1.09 Å and 1 N at 1.46 Å", "C2 and C5": "1 H at 1.08 to 1.09 Å, 1 N at 1.34 Å and 1 C at 1.38 to 1.39 Å (N–C–C 123°)", "C3": "1 O at 1.23 Å, 1 N at 1.40 Å and 1 C at 1.43 Å", "C4, C7 and C10": "1 H at 1.08 Å and 2 C at 1.38 to 1.39 Å (C–C–C 119°)", "C8": "1 O at 1.22 Å and 2 N at 1.38 and 1.41 Å", "C9": "1 N at 1.35 Å and 2 C at 1.38 and 1.43 Å", "C11": "2 N at 1.33 and 1.36 Å and 1 C at 1.38 Å", "O1 and O3": "2 H at 0.98 to 0.99 Å (105 to 107° apart) and 1 Mn at 2.16 to 2.21 Å", "O2 and O4": "1 C at 1.22 to 1.23 Å", "N1": "2 C at 1.34 Å (118° apart) and 1 Mn at 2.25 Å", "N2 and N6": "3 C at 1.36 to 1.46 Å", "N3 and N4": "1 C at 1.33 to 1.35 Å and 1 N at 1.31 to 1.35 Å (C–N–N 105 to 107°)", "N5": "2 N at 1.31 and 1.35 Å (112° apart)", "H1": "1 O at 0.98 Å, facing 1 O at 1.81 Å (O–H···O 168°)", "H2, H3, H4, H5, H7, H8, H11, H12, H13, H14 and H15": "1 C at 1.08 to 1.09 Å", "H6 and H9": "1 O at 0.99 Å, facing 1 N at 1.76 to 1.77 Å (O–H···N 172°)", "H10": "1 O at 0.99 Å, facing 1 N at 1.74 Å (O–H···N 168°)"}, "lowest_mixture_of_other_formulas": [{"formula": "NH4CH2O2N", "space_group": "Ibam", "share_of_atoms": 0.502, "formation_energy_eV_per_atom": -0.731, "structure_is_from": "the Materials Project"}, {"formula": "C", "share_of_atoms": 0.235}, {"formula": "NH3", "space_group": "P2_13", "share_of_atoms": 0.128, "formation_energy_eV_per_atom": -0.365, "structure_is_from": "the Materials Project"}, {"formula": "C3H6N6", "space_group": "P2_1/c", "share_of_atoms": 0.103, "formation_energy_eV_per_atom": -0.23}, {"formula": "Mn3O4", "space_group": "I4_1/amd", "share_of_atoms": 0.032, "formation_energy_eV_per_atom": -2.125}], "energy_above_that_mixture_meV_per_atom": 190}, "structure": {"cell": {"a": 8.341, "b": 8.873, "c": 9.618, "alpha": 83.92, "beta": 85.41, "gamma": 68.37}, "sites": [["Mn", "1a", 0, 0, 0], ["C", "2i", 0.0587, 0.3573, 0.6355], ["C", "2i", 0.1435, 0.628, 0.9563], ["C", "2i", 0.1903, 0.1997, 0.4332], ["C", "2i", 0.2304, 0.4618, 0.9793], ["C", "2i", 0.287, 0.6805, 0.1287], ["C", "2i", 0.3352, 0.735, 0.4911], ["C", "2i", 0.3508, 0.4049, 0.0824], ["C", "2i", 0.3573, 0.3133, 0.5702], ["C", "2i", 0.3485, 0.1294, 0.3549], ["C", "2i", 0.3797, 0.5161, 0.1587], ["C", "2i", 0.5027, 0.8478, 0.6157], ["O", "2i", 0.031, 0.9898, 0.7709], ["O", "2i", 0.0514, 0.1872, 0.414], ["O", "2i", 0.2162, 0.0774, 0.0069], ["O", "2i", 0.3555, 0.3937, 0.666], ["N", "2i", 0.1701, 0.7362, 0.0297], ["N", "2i", 0.207, 0.2888, 0.5393], ["N", "2i", 0.3747, 0.9287, 0.7029], ["N", "2i", 0.3894, 0.0328, 0.2474], ["N", "2i", 0.4457, 1, 0.7851], ["N", "2i", 0.4965, 0.7555, 0.5135], ["H", "2i", 0.0137, 0.0681, 0.2879], ["H", "2i", 0.0539, 0.6487, 0.4094], ["H", "2i", 0.0425, 0.4821, 0.6501], ["H", "2i", 0.0485, 0.6778, 0.8766], ["H", "2i", 0.0796, 0.2856, 0.7365], ["H", "2i", 0.1532, 0.9647, 0.738], ["H", "2i", 0.2067, 0.379, 0.9162], ["H", "2i", 0.2422, 0.8476, 0.4443], ["H", "2i", 0.2749, 0.053, 0.0964], ["H", "2i", 0.308, 0.0569, 0.9313], ["H", "2i", 0.3073, 0.7717, 0.1845], ["H", "2i", 0.2814, 0.7011, 0.591], ["H", "2i", 0.3635, 0.6387, 0.4218], ["H", "2i", 0.4243, 0.2759, 0.0997], ["H", "2i", 0.4768, 0.4788, 0.2365]], "relaxed_in": "r²SCAN+rVV10", "before_relaxation": {"source": "a measured one from the Crystallography Open Database", "space_group": "P-1", "cell": {"a": 8.473, "b": 9.152, "c": 10.25, "alpha": 89.14, "beta": 88.45, "gamma": 64.07}, "sites": [["Mn", "1a", 0, 0, 0], ["C", "2i", 0.0666, 0.3421, 0.627], ["C", "2i", 0.1497, 0.6172, 0.9573], ["C", "2i", 0.2051, 0.1882, 0.4288], ["C", "2i", 0.2419, 0.4533, 0.9771], ["C", "2i", 0.282, 0.6732, 0.127], ["C", "2i", 0.337, 0.7379, 0.4875], ["C", "2i", 0.358, 0.399, 0.0775], ["C", "2i", 0.3609, 0.307, 0.5658], ["C", "2i", 0.3623, 0.123, 0.3507], ["C", "2i", 0.3789, 0.5108, 0.1537], ["C", "2i", 0.4941, 0.852, 0.6191], ["O", "2i", 0.0347, 0.9696, 0.7877], ["O", "2i", 0.0711, 0.1727, 0.4102], ["O", "2i", 0.226, 0.0482, 0.0147], ["O", "2i", 0.3532, 0.3899, 0.6588], ["N", "2i", 0.1668, 0.7281, 0.0311], ["N", "2i", 0.2164, 0.2769, 0.535], ["N", "2i", 0.3657, 0.9269, 0.7058], ["N", "2i", 0.4056, 0.0303, 0.2416], ["N", "2i", 0.4319, 0.9984, 0.7906], ["N", "2i", 0.4935, 0.7605, 0.5146], ["H", "2i", 0.011, 0.07, 0.2642], ["H", "2i", 0.0363, 0.655, 0.4136], ["H", "2i", 0.0441, 0.4513, 0.652], ["H", "2i", 0.0707, 0.6542, 0.8887], ["H", "2i", 0.0936, 0.2727, 0.7032], ["H", "2i", 0.1323, 0.955, 0.7544], ["H", "2i", 0.225, 0.3802, 0.923], ["H", "2i", 0.2437, 0.8399, 0.4587], ["H", "2i", 0.286, 0.027, 0.0819], ["H", "2i", 0.297, 0.038, 0.9532], ["H", "2i", 0.2978, 0.7488, 0.1789], ["H", "2i", 0.2993, 0.7007, 0.5652], ["H", "2i", 0.3651, 0.6573, 0.4203], ["H", "2i", 0.4217, 0.2869, 0.0929], ["H", "2i", 0.458, 0.4763, 0.2222]]}}, "measured": ["Measured at 298 K: a = 8.473 Å, b = 9.152 Å, c = 10.250 Å, α = 89.14°, β = 88.45° and γ = 64.07° (Polyhedron, 2009; COD 1500031). The relaxed volume is 8.0% smaller. In the measured cell, the relaxed fractional coordinates put every atom but H within 0.26 Å of its measured place, and every H within 0.37 Å. A measured place of H is often rough, above all where it was found with X-rays, which hardly see H and put it too near the atom that it is bonded to."], "notes_on_the_results": {"notes": ["DFT reaches this structure both by itself and after a learned potential has taken the relaxation's first steps. No distortion of lower symmetry was looked for, except any that an order of spins or orbitals brings, so the crystal may be unstable against one.", "Its volume ends 8% smaller and its cell's c ends 6% shorter than in the measured structure from which it began. The calculation leaves out thermal and zero-point expansion.", "The strongest bonds, judged by their lengths, form separate MnC₁₀O₄N₂H₁₈ and C₆H₆O₂N₅ groups, and the shortest contact between those is N–H at 1.74 Å. Between atoms other than H it is O–N at 2.72 Å.", "The magnetic order is undecided, since the lowest states are too close to rank with confidence. The spins lie 8.3 Å or more apart and hardly couple, so they would be paramagnetic at all but the lowest temperatures.", "The band gap runs from the top of the valence bands at the zone-boundary point k = (0.5, 0, 0) in the majority spin to the bottom of the conduction bands at the zone-boundary point k = (0.5, 0, 0) in the other. The least direct gap within one spin lies at Γ. Here k is in the reciprocal axes of the conventional cell."]}, "run_times": {"relaxation_and_ground_state": ["The learned potential PET-OMat, first guess at the structure, which DFT may not use (73 atoms): 71 s on 4 vCPUs (AMD EPYC).", "r²SCAN+rVV10 single point, 24 runs (spin-polarised): from 10 s (73 atoms, 18 k-points, light settings) to 77 s (73 atoms, 80 k-points, light settings) on 16 vCPUs, summing to 14 min.", "r²SCAN+rVV10 relaxation, 8 runs (spin-polarised): from 23 s (73 atoms, 18 k-points, 2 steps) to 3.1 min (146 atoms, 32 k-points, 2 steps) on 16 vCPUs, summing to 8.8 min.", "r²SCAN+rVV10 single point with band energies, 3 runs (73 atoms, 64 k-points, spin-polarised): from 35 s (bands at 15 k-points) to 63 s (bands at 94 k-points) on 16 vCPUs (AMD EPYC), summing to 2.4 min.", "Together these used 6.7 vCPU-hours."]}}